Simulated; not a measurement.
{"formula": "Ca4Ag5Au2", "space_group": "P2/m", "property": "relaxed structure and formation energy", "method": {"name": "r²SCAN", "program": "dft", "known_error": "On alloys and other crystals with few anions or none in our tests, it missed measured formation enthalpies by 0.05 eV per atom and volumes by 1.5% on average. Its competing phases and elements may have used any of our builds. Put on one zero, their energies agreed within 0.13 meV per atom in nine of ten, but about one magnetic run in fifty ended in another state."}, "notes": ["A learned potential took the relaxation's first steps, and DFT finished it. No distortion of lower symmetry was looked for, except any that an order of spins or orbitals brings, so the crystal may be unstable against one.", "The values with spin–orbit coupling rest on a further run, with no atom moved. All the others leave it out.", "The hull is built from a list of measured and predicted phases of these elements, in the same method. Most of those were relaxed by a learned potential and then loosely by DFT, which in a few left the potential's cell as it was.", "In our tests the cohesive energies of 22 transition metals missed by 0.4 eV per atom on average, and a compound carries its elements' errors in proportion.", "The states at the Fermi level are averaged over about 0.1 eV.", "A label such as Ca1 counts that element's sites, in the structure's order.", "The formation energy is relative to fcc Ca, fcc Ag and fcc Au.", "Our list of phases has no other structure of this formula, so none was compared."], "structure": {"cell": {"a": 7.295, "b": 4.098, "c": 8.74, "beta": 94.72}, "sites": [["Ca", "2m", 0.2612, 0, 0.5843], ["Ca", "2m", 0.2832, 0, 0.1264], ["Ag", "1b", 0, 0.5, 0], ["Ag", "2n", 0.0287, 0.5, 0.327], ["Ag", "2n", 0.3415, 0.5, 0.8689], ["Au", "2n", 0.4116, 0.5, 0.3552]], "relaxed_in": "r²SCAN", "before_relaxation": {"source": "a calculated one from the Alexandria database", "space_group": "P2/m", "cell": {"a": 7.415, "b": 4.211, "c": 8.619, "beta": 95.12}, "sites": [["Ca", "2m", 0.2635, 0, 0.5867], ["Ca", "2m", 0.2794, 0, 0.1252], ["Ag", "1b", 0, 0.5, 0], ["Ag", "2n", 0.0262, 0.5, 0.3319], ["Ag", "2n", 0.3436, 0.5, 0.8705], ["Au", "2n", 0.4074, 0.5, 0.354]]}}, "values": {"formation_energy_eV_per_atom": -0.409, "energy_above_hull_meV_per_atom": 63, "cohesive_energy_eV_per_atom": 3.09, "band_gap_eV": 0.0, "states_at_fermi_level_per_eV_per_atom": 0.35, "unenhanced_sommerfeld_coefficient_mJ_per_K2_per_mol_of_atoms": 0.83, "density_g_per_cm3": 6.97, "volume_Å3_per_atom": 23.67, "magnetic_order": "none", "formation_energy_with_spin_orbit_eV_per_atom": -0.412, "band_gap_with_spin_orbit_eV": 0.0, "states_at_fermi_level_with_spin_orbit_per_eV_per_atom": 0.35, "dimensions_of_bonding": 3, "is_polar": false, "nearest_neighbours_Å": {"Au–Au": 2.74, "Ag–Au": 2.77, "Ag–Ag": 2.83, "Ca–Au": 2.96, "Ca–Ag": 3.05}, "neighbours": {"Ca1": "6 Ag (2 at 3.09, 2 at 3.24 and 2 at 3.39 Å) and 4 Au (2 at 3.13 and 2 at 3.16 Å)", "Ca2": "2 Au at 2.96 Å and 8 Ag at 3.05 to 3.42 Å", "Ag1": "4 Ag (2 at 2.83 and 2 at 2.85 Å) and 4 Ca at 3.05 Å", "Ag2": "1 Au at 2.78 Å, 3 Ag (1 at 2.85, 1 at 3.08 and 1 at 3.09 Å) and 6 Ca (2 at 3.09, 2 at 3.35 and 2 at 3.39 Å)", "Ag3": "1 Au at 2.77 Å, 3 Ag (1 at 2.83, 1 at 3.08 and 1 at 3.12 Å) and 6 Ca (2 at 3.10, 2 at 3.24 and 2 at 3.42 Å)", "Au": "1 Au at 2.74 Å, 2 Ag at 2.77 and 2.78 Å and 6 Ca (2 at 2.96, 2 at 3.13 and 2 at 3.16 Å)"}, "shortest_distances_of_other_pairs_Å": {"Ca–Ca": 3.89}, "lowest_mixture_of_other_formulas": [{"formula": "CaAg2", "space_group": "Imma", "share_of_atoms": 0.364, "formation_energy_eV_per_atom": -0.28, "structure_is_from": "the Materials Project"}, {"formula": "CaAu", "space_group": "P2_1/m", "share_of_atoms": 0.364, "formation_energy_eV_per_atom": -0.853, "structure_is_by_analogy": true}, {"formula": "Ca2Ag7", "space_group": "Cmcm", "share_of_atoms": 0.273, "formation_energy_eV_per_atom": -0.218, "structure_is_from": "the Materials Project"}], "energy_above_that_mixture_meV_per_atom": 63}, "notes_on_the_results": {"notes": ["No lower state came from starting with parallel or opposed spins."]}, "run_times": {"relaxation_and_ground_state": ["The learned potential PET-MAD, first guess at the structure, which DFT may not use (11 atoms): 11 s on 4 vCPUs (Intel Xeon).", "r²SCAN single point, 4 runs (11 atoms): from 10 s (144 k-points, light settings) to 28 s (120 k-points, light settings) on 4 vCPUs, summing to 71 s.", "r²SCAN single point, 9 runs: from 7 s (11 atoms, 120 k-points, spin-polarised, light settings) to 32 s (22 atoms, 72 k-points, spin-polarised, light settings) on 16 vCPUs, summing to 2.1 min.", "r²SCAN relaxation, 2 runs (11 atoms): 16 s (336 k-points, 5 steps) and 30 s (144 k-points, 8 steps) on 16 vCPUs.", "r²SCAN single point with band energies (11 atoms, 180 k-points, bands at 251 k-points): 17 s on 16 vCPUs (AMD EPYC).", "r²SCAN single point with density of states (11 atoms, 72 k-points, 576-point k-mesh for the density of states): 15 s on 16 vCPUs (Intel Xeon).", "r²SCAN+SOC single point with density of states (11 atoms, 72 k-points, 576-point k-mesh for the density of states): 57 s on 16 vCPUs (Intel Xeon).", "Together these used 75 vCPU-minutes."]}}